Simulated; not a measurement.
{"material": "monolayer WS₂ on Zr(0001)", "family": "contacts to monolayer semiconductors", "design": {"channel": "WS2", "contact": "Zr", "face": null}, "system": "monolayer WS₂ on Zr(0001)", "channel": "WS₂", "contact": "Zr", "contact_structure": "hcp", "contact_face": "(0001)", "method": "One unstrained sheet on a slab of the contact, relaxed in r²SCAN+rVV10 by our DFT code, with 0.1 eV of Gaussian smearing, from a structure that the learned potential PET-MAD had chosen and relaxed. The free sheet's HSE06 band edges, with spin–orbit shifts from r²SCAN in VASP, are placed by the electrostatic potential at the sheet's innermost atoms. The values are the cells' weighted mean.", "check_against_measurements": {"summary": "Against published spectra of 18 monolayers on clean conductors (such as those of Bruix et al.), hole barriers were 0.20 eV off (root mean square, and 0.64 at worst), and the change from one channel to another 0.13 eV off, while three monolayer transistors' electron barriers (Xing et al. and Liu et al.) were 0.16 to 0.63 eV under the calculated ones. The change from one contact to another is much less sure: in those spectra it was 0.23 eV off, no better than predicting no change (0.20), and in devices, mostly of thicker flakes that were calculated as one sheet, it was 0.34 eV off against 0.42, a gain that rests on one laboratory's series, with only 5 of 14 large calculated changes measured at half their size or more. One more measured contact gave no result, as its relaxation didn't settle. A later comparison, with one spectrum each of MoSSe, WSSe, PtTe₂, phosphorene, arsenene and PbI₂ (such as that of Sakano et al.), was worse: their hole barriers were 0.38 eV off (0.73 for phosphorene), and a change of channel 0.41 eV, against 0.73 for predicting none. Beyond those, only the dichalcogenides of Mo and W, PtSe₂, InSe and GaSe were compared. The other properties, the metallic compounds and most of the other contacts weren't.", "properties": {"electron barrier": {"bar": "missed, with an error of 0.23 eV in a change of contact in spectra, against 0.20 for predicting no change, though it met the bar in devices and, over all the spectra, for a change of channel", "least_change_taken_as_resolved": "0.45 eV"}, "hole barrier": {"bar": "missed, with an error of 0.23 eV in a change of contact in spectra, against 0.20 for predicting no change, though it met the bar in devices and, over all the spectra, for a change of channel", "least_change_taken_as_resolved": "0.45 eV"}}, "failed": {"a barrier's change between two contacts, against spectra": "an error in a change of 0.23 eV, against a bar of 0.40 and 0.20 for predicting no change, though it beat that against devices"}}, "limits": "This is an ideal, clean and static contact to an undoped sheet, unlike a metal that is evaporated straight onto one. The free sheet's edges are moved rigidly, which leaves out the contact's screening of the gap and the mixing of their states. Barriers read from transistors can be far lower. Only pure Fe, Co and Ni have spin, and no charge density wave is looked for, though a contact's free top layer can relax into one. The sheet can shift one thin slab's work function by up to about 0.3 eV.", "caution": "Some of these results are doubtful; see the notes after them.", "definitions": "The electron barrier is the sheet's conduction edge less the Fermi level, and the hole barrier the Fermi level less its valence edge. The spacing is between the two facing planes of atoms. The work of separation parts the two without letting either relax.", "free_sheet": {"structure": "2H", "lattice_A": [3.17, 3.17], "ionisation_energy_eV": 5.89, "electron_affinity_eV": 3.823}, "values": {"electron_barrier_eV": 0.772, "hole_barrier_eV": 1.295, "work_function_of_slab_underside_eV": 4.419, "vacuum_level_change_on_adding_sheet_eV": 0.082, "rigid_work_of_separation_J_per_m2": 2.606, "spacing_between_outer_planes_A": 1.837}, "cells": [{"contact_thickness": "4 planes", "contact_strains": [-0.0198, -0.0198], "area_A2": 8.7, "weight": 0.5, "values": {"electron_barrier_eV": 0.77, "hole_barrier_eV": 1.296, "work_function_of_slab_underside_eV": 4.382, "vacuum_level_change_on_adding_sheet_eV": 0.115, "rigid_work_of_separation_J_per_m2": 2.598, "spacing_between_outer_planes_A": 1.832}, "largest_force_eV_per_A": 0.011, "structure_from_learned_potential": {"cell_A": [[3.17, 0.0, 0.0], [-1.585, 2.745, 0.0], [0.0, 0.0, 26.805]], "symbols": ["W", "S", "S", "Zr", "Zr", "Zr", "Zr"], "positions_A": [[1.612, 2.727, 18.259], [1.614, 4.557, 19.805], [1.612, 4.558, 16.62], [0.026, -0.011, 14.77], [0.0, 1.83, 12.118], [0.0, 0.0, 9.459], [0.0, 1.83, 7.0]]}, "structure_after_dft": {"cell_A": [[3.17, 0.0, 0.0], [-1.585, 2.745, 0.0], [0.0, 0.0, 26.805]], "symbols": ["W", "S", "S", "Zr", "Zr", "Zr", "Zr"], "positions_A": [[1.593, 2.744, 18.257], [1.594, 4.574, 19.803], [1.593, 4.574, 16.584], [0.008, 0.0, 14.751], [0.0, 1.83, 12.159], [0.0, 0.0, 9.496], [0.0, 1.83, 7.019]]}}, {"contact_thickness": "5 planes", "contact_strains": [-0.0198, -0.0198], "area_A2": 8.7, "weight": 0.5, "values": {"electron_barrier_eV": 0.773, "hole_barrier_eV": 1.294, "work_function_of_slab_underside_eV": 4.455, "vacuum_level_change_on_adding_sheet_eV": 0.049, "rigid_work_of_separation_J_per_m2": 2.615, "spacing_between_outer_planes_A": 1.843}, "largest_force_eV_per_A": 0.009, "structure_from_learned_potential": {"cell_A": [[3.17, 0.0, 0.0], [-1.585, 2.745, 0.0], [0.0, 0.0, 29.432]], "symbols": ["W", "S", "S", "Zr", "Zr", "Zr", "Zr", "Zr"], "positions_A": [[1.609, 2.728, 20.886], [1.61, 4.558, 22.432], [1.608, 4.559, 19.247], [0.022, -0.011, 17.396], [0.0, 1.83, 14.747], [0.0, 0.0, 12.112], [0.0, 1.83, 9.462], [0.0, 0.0, 7.0]]}, "structure_after_dft": {"cell_A": [[3.17, 0.0, 0.0], [-1.585, 2.745, 0.0], [0.0, 0.0, 29.432]], "symbols": ["W", "S", "S", "Zr", "Zr", "Zr", "Zr", "Zr"], "positions_A": [[1.591, 2.745, 20.886], [1.591, 4.575, 22.432], [1.59, 4.575, 19.213], [0.005, 0.0, 17.37], [0.0, 1.83, 14.778], [0.0, 0.0, 12.126], [0.0, 1.83, 9.496], [0.0, 0.0, 7.019]]}}], "notes_on_the_results": {"notes": ["the sheet is bound by over 2 J/m², so mixed states probably fill its gap, and the barriers only say where the free sheet's edges would lie"]}, "run_times": ["starting structure from the learned potential PET-MAD, 2 runs (7 to 8 atoms): 21 s each on 16 vCPUs (AMD EPYC).", "r²SCAN+rVV10 relaxation in our DFT code, 2 runs (7 to 8 atoms): 46 to 54 s each on 16 vCPUs (Intel Xeon).", "r²SCAN+rVV10 single point in our DFT code, 2 runs (7 to 8 atoms): 13 to 26 s each on 16 vCPUs (AMD EPYC, Intel Xeon).", "r²SCAN+rVV10 single points on the whole and its two parts in our DFT code, 2 runs (7 to 8 atoms): 19 to 69 s each on 16 vCPUs (AMD EPYC, Intel Xeon)."]}